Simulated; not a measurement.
{"formula": "K2AgClF6", "space_group": "P-1", "property": "refractive index and optical absorption", "method": {"name": "r²SCAN by independent particles, moved to HSE06's gap, without excitons, local fields, phonons or spin–orbit coupling", "program": "dft", "known_error": "In our tests on 54 crystals with direct gaps over 1.2 eV, it missed the refractive index measured below the gap by 3% on average, while Abbe numbers were about a quarter too high, and absorption near the edge was often only half the measured."}, "notes": ["If this gap lies between the filled and the empty d levels of Ag, excitations within that shell can absorb light far below it.", "The onsets share the error of HSE06's gap. In our one test on a compound with trivalent Cu, Ag or Au, the mixed-valent AgO, HSE06's gap was a few tenths of an eV narrower than the measured one, though it often overstates other metals' gaps between d levels.", "Coordinates of k are in the reciprocal axes of the conventional cell.", "The remaining notes are on the crystal's structure and ground state.", "r²SCAN puts Cu's and Ag's filled d levels too high, so such a compound's gap is typically 1 to 2 eV too narrow, and can close."], "caution": "Some of these results are doubtful; see the notes after them.", "structure": {"cell": {"a": 5.761, "b": 6.583, "c": 6.37, "alpha": 102.77, "beta": 107.9, "gamma": 113.26}, "sites": [["K", "2i", 0.4483, 0.2452, 0.6924], ["Ag", "1a", 0, 0, 0], ["Cl", "1g", 0, 0.5, 0.5], ["F", "2i", 0.0347, 0.8046, 0.6086], ["F", "2i", 0.2486, 0.3051, 0.0112], ["F", "2i", 0.3129, 0.0121, 0.2367]], "relaxed_in": "r²SCAN", "starting_structure": "a calculated one from the Alexandria database"}, "values": {"refractive_index_at_long_wavelengths": 1.56, "electronic_permittivity": 2.44, "refractive_index_at_589_nm": 1.59, "refractive_index_at_589_nm_by_polarisation": {"at 22° from c": 1.45, "at 42° from a": 1.58, "at 10° from b": 1.73}, "birefringence_at_long_wavelengths": 0.253, "birefringence_at_589_nm": 0.282, "abbe_number": null, "onset_of_direct_absorption_at_1_per_μm_eV": 2.77, "onset_above_band_gap_eV": 0.23, "onset_of_direct_absorption_at_10_per_μm_eV": 4.87, "direct_absorption_at_589_nm_per_μm": 0, "efficiency_of_an_ideal_solar_cell_0.5_μm_thick_by_direct_absorption_percent": 2.9}, "ground_state": {"method": "r²SCAN", "program": "dft", "energy_above_hull_meV_per_atom": 24, "magnetic_order": "none"}, "notes_on_the_results": {"notes": ["Every transition is moved up by 1.36 eV, which makes the least direct gap 2.62 eV, as in HSE06. The band gap in HSE06 is 2.54 eV, and without phonons nothing is absorbed between the two.", "The transition across r²SCAN's least direct gap, at a point near k = (−0.23, 0.21, 0.32), is forbidden or nearly so: its Kane energy 2|p|²/m is under 0.01 eV. No transition at that point up to 3.0 eV higher has a mean Kane energy of 1 eV.", "Some polarisation reaches 1 per μm at 2.66 eV, but from 2.92 to 3.96 eV none does, and only at 5.67 eV do they all. The first polarisation lies at 37° from c and the last at 44° from c, 29° apart. In between, the strongest absorption falls back to 0.00 per μm, at 3.15 eV.", "Up to 10 eV, the mean ε₂, smoothed by 0.1 eV, has peaks of 1.5 at 5.0 eV, 6.8 at 6.2 eV, 4.0 at 7.6 eV and 0.31 at 8.7 eV.", "The mean index rises by 0.0332 from 656 to 486 nm, for an Abbe number of 17.9, which doesn't count, since the crystal absorbs at or near those wavelengths.", "Sunlight (AM1.5G) offers 5.7 mA/cm² above the band gap of 2.54 eV, of which a film 500 nm thick on a mirror, with no reflection at its front, absorbs 1.4 by direct transitions. With only the radiative loss of a perfect absorber with that gap, a film's efficiency would be 2.9%. That is as uncertain as the absorption near the edge.", "The shift exceeds the gap that it corrects, so the strength of the absorption near the edge is uncertain.", "A weaker band lies below the main absorption, and the onset at 1 per μm may be either's.", "In hindsight, the test on AgO probably shows no error of HSE06's."]}, "run_times": {"this_property": ["HSE06 single point with band energies (10 atoms, 80 k-points, bands at 5 k-points): 27 s on 16 vCPUs (Intel Xeon).", "r²SCAN single point with independent-particle optics (10 atoms, 96 k-points, 24-point k-mesh for the optics, 82 bands, k·p interpolation between the k-points): 56 s on 4 vCPUs (Intel Xeon).", "r²SCAN single point with independent-particle optics (10 atoms, 96 k-points, 1 k-point for the optics, 15 empty bands): 35 s on 4 vCPUs (Intel Xeon).", "Together these used 13 vCPU-minutes."]}}